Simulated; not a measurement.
{"formula": "Sr4Hf3O10", "space_group": "I4/mmm", "property": "dielectric response", "method": {"name": "r²SCAN perturbation theory, at 0 K", "program": "dft", "known_error": "In our tests against measurements, in r²SCAN, electronic permittivities under 5, in transition metals' compounds, were typically 10% off (4 crystals)."}, "notes": ["The indices and the reflectance, at normal incidence, hold well below the gap and above the vibrations, and the polarisability is by Clausius and Mossotti's relation. A single permittivity is a mean over directions, and the single index and the reflectance follow from the mean electronic permittivity. The principal indices are listed lowest first, and the birefringence is their spread.", "Tensors have x along a and y in the plane of a and b, and a Born tensor is that of the atom at its site's listed position, with a row for each direction of the field. An element's sites are numbered in the structure's order.", "The listed frequencies are harmonic, at Γ and transverse, with each degenerate set given once. Stability away from Γ wasn't calculated.", "The values leave out spin–orbit coupling.", "The remaining notes are on the crystal's structure and ground state.", "The gap in r²SCAN is typically 20 to 30% too narrow, by our tests."], "caution": "Some of these results are doubtful; see the notes after them.", "values": {"static_permittivity": null, "electronic_permittivity": 3.94, "ionic_permittivity": null, "refractive_index": 1.98, "principal_refractive_indices": [1.983, 1.983, 1.989], "birefringence": 0.006, "reflectance_below_the_gap": 0.109, "electronic_polarisability_Å3_per_formula_unit": 29.1, "static_permittivity_tensor": null, "electronic_permittivity_tensor": [[3.93, 0, 0], [0, 3.93, 0], [0, 0, 3.96]], "born_charges_e": [{"site": "Sr1", "mean": 2.47, "tensor": [[2.31, 0, 0], [0, 2.31, 0], [0, 0, 2.8]]}, {"site": "Sr2", "mean": 2.53, "tensor": [[2.56, 0, 0], [0, 2.56, 0], [0, 0, 2.48]]}, {"site": "Hf1", "mean": 5.6, "tensor": [[5.65, 0, 0], [0, 5.65, 0], [0, 0, 5.5]]}, {"site": "Hf2", "mean": 5.52, "tensor": [[5.61, 0, 0], [0, 5.61, 0], [0, 0, 5.35]]}, {"site": "O1", "mean": -2.72, "tensor": [[-1.86, 0, 0], [0, -4.52, 0], [0, 0, -1.78]]}, {"site": "O2", "mean": -2.7, "tensor": [[-1.86, 0, 0], [0, -1.86, 0], [0, 0, -4.39]]}, {"site": "O3", "mean": -2.5, "tensor": [[-1.89, 0, 0], [0, -1.89, 0], [0, 0, -3.71]]}, {"site": "O4", "mean": -2.7, "tensor": [[-1.87, 0, 0], [0, -4.49, 0], [0, 0, -1.76]]}], "infrared_active_frequencies_cm-1": [29, 54, 83, 102, 138, 150, 175, 183, 195, 212, 238, 393, 537, 590, 597, 729], "permittivity_that_each_adds": null, "other_optical_frequencies_cm-1": [45, 58, 86, 122, 145, 176, 188, 190, 207, 212, 216, 248, 391, 593, 612, 776], "highest_polar_longitudinal_frequency_cm-1": 754}, "structure": {"cell": {"a": 4.112, "c": 29.123}, "sites": [["Sr", "4e", 0, 0, 0.2957], ["Sr", "4e", 0, 0, 0.4303], ["Hf", "2a", 0, 0, 0], ["Hf", "4e", 0, 0, 0.1424], ["O", "4c", 0, 0.5, 0], ["O", "4e", 0, 0, 0.0708], ["O", "4e", 0, 0, 0.2132], ["O", "8g", 0, 0.5, 0.1409]], "relaxed_in": "r²SCAN", "starting_structure": "a calculated one from the Materials Cloud three-dimensional crystals database, as copied in the data set Massive Atomic Diversity"}, "ground_state": {"method": "r²SCAN", "program": "dft", "energy_above_hull_meV_per_atom": 30, "magnetic_order": "none"}, "notes_on_the_results": {"notes": ["The static permittivity is too unsure to count as a result. It rests on a polar vibration so soft, at 29 cm⁻¹, that a small error in the forces would change it by more than a fifth. As calculated, the static permittivity would be 286 in the plane of a and b and 30.1 along c, with a mean of 201. The polar vibrations' mean frequency, weighted by what each adds and taken over inverse squares, is only roughly 32 cm⁻¹.", "The lowest optical vibration's kinetic energy is 72% Sr and 23% O, and the highest one's 98% O.", "The structure's symmetry forbids piezoelectricity.", "The remaining notes are on the crystal's structure and ground state.", "Another structure of this formula, one from the Materials Project in space group Cmce, lies 20 meV per atom below the crystal."]}, "run_times": {"this_property": ["r²SCAN DFPT Γ-point phonons, permittivity and Born charges with their ground state (17 atoms, 49 k-points, 128-point k-mesh for the field's response in a reduced basis): 11 min on 16 vCPUs (Intel Xeon).", "r²SCAN DFPT Γ-point phonons with their ground state (17 atoms, 243 k-points): 44 min on 16 vCPUs (Intel Xeon).", "Together these used 15 vCPU-hours."]}}